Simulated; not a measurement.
{"property": "hyperfine couplings of a paramagnetic defect, as ESR and ENDOR would see them", "host": "α-Al₂O₃", "formula": "Al2O3", "defect": "Ge on a site of Al next to Si on a site of Al", "symbol": "Ge_Al–Si_Al", "charge": -1, "spin_S": "1/2", "method": "Every coupling is calculated by DFT, and not measured, in the plane-wave PAW program VASP 6.6.1 (a patched build), with the tensors as in Szász, Hornos, Marsman and Gali (Phys. Rev. B 88, 075202). Each is under its method's name: the screened hybrid HSE06; DD-PBE0, an unscreened hybrid with a share of 1/ε∞ = 0.322 of exact exchange (with ε∞ from r²SCAN in our DFT code); the meta-GGA r²SCAN; or the GGA PBEsol. With less exact exchange a trapped carrier tends to spread further. The cell has 190 sites, on r²SCAN's lattice from our DFT code, with the Γ point alone, a cutoff of 400 eV and the PAW files Al_GW, Ge_d_GW, O and Si_GW. The starting structure and the spin came from an earlier search over sites, shapes and spins, in r²SCAN and HSE06 in our DFT code. HSE06 relaxed it at that spin, aiming at forces under 0.05 eV/Å. Each method was then made self-consistent at that one structure and spin, from HSE06's orbitals. The contact term includes VASP's perturbative term for the core's polarisation at O, which VASP finds with a GGA's potential in every method. It leaves out the frozen core's polarisation at Al, Ge and Si. The calculation is scalar-relativistic, with no spin–orbit coupling, and so has no g shift and no orbital term. It has no vibrations either. Nuclear spins, moments and abundances are from EasySpin's table, after Stone (IAEA INDC(NDS)-0658 and 0650).", "lab_check": "For nuclei other than transition-metal guests' own, the method passed its check against 73 measured couplings of 45 centres: HSE06's median error in a coupling's size was 7%, with 65 within 30%. DD-PBE0's was 7%, r²SCAN's 10% and PBEsol's 19%. HSE06's median error in 16 measured quadrupole couplings' sizes was 8%, and 58 of 71 centres had the point group of their source's model. Signs weren't checked, and many of the measured values were read from abstracts or from others' tables. Another 8 measured centres have no finished calculation.", "known_error": "In tests in HSE06 on a few centres, the largest coupling of the atom with the most spin changed by up to 7% in a cell twice as large (5 centres, in SiC, AlN, Si₃N₄ and HfO₂), by up to 3% with a higher cutoff and finer grids (9 centres), and by under 1% when relaxed further (10). In the first two of those tests, weaker couplings changed by up to 11% and 6%. All of those were at the Γ point. For five more centres in smaller cells of InGaZnO₄, In₂O₃ and ZnO, three of them at a mean-value point, the higher cutoff and finer grids changed none by over 4%. In narrower gaps the spin reaches further, and the errors are larger: for Se⁺ in Si, in PBEsol, 512 sites on a mesh changed the nearest Si's coupling by about 20%, and a weaker one by over a factor of two. Each PAW file was tested on a few small radicals or free ions, against all-electron X2C in PySCF in the same functional, with the coupling's operator by our own code. Each isotope below has VASP's error in a for the worst test with s-like spin, and for the worst with pure p or d spin, whose a comes from polarisation alone, where there was such a test. Those errors are percentages of the all-electron HSE06 value, and a positive one lies on the side away from zero. With p or d spin, much of r²SCAN's and PBEsol's difference from HSE06 in a is this error in the core's treatment, so b and the atoms' spins compare the functionals more fairly. The field gradients weren't tested in that way. Quadrupole couplings of B, Zn, Ga, Ge and In may be somewhat off. Searching 61 defects again, with three times the random moves, found a lower state at 7 of their 183 stable charges (4%).", "definitions": "Couplings are for H = S·A·I, with the state's whole spin S, and include the sign of the isotope's magnetic moment. The isotropic part a is the contact term. The axial part b is half of the dipolar principal value of largest size, so an axial tensor has a + 2b along its axis and a − b across it. At g = 2, 28.0 MHz splits a line by 1 mT. Vzz is the electric field gradient's principal value of largest size, and η is |Vxx − Vyy|/|Vzz|. In the methods other than HSE06, b and Vzz are from the principal values whose axes lie nearest to HSE06's. An atom's spin is the net spin, in electrons, of all the space that is nearer to it than to any other atom, so a vacancy's is shared among its neighbours. The parts by angular momentum are those within its PAW sphere, which misses much of a diffuse orbital and can take in some of a neighbour's. Places are in Å from the defect's middle. They and the axes are in the Cartesian frame of the primitive cell below. A small v is a vacancy.", "notes": ["In the search this charge was never the lowest, at any Fermi level in the gap, so it would be seen only out of equilibrium, as after light or irradiation.", "The quadrupole coupling of Al may be somewhat too small, through its PAW file."], "structure_in_HSE06": {"in_words": "One Ge lies 0.82 Å from a 6-fold site of Al, with 3 O at 2.04 Å. One Si lies on a 6-fold site of Al, with 6 O at 1.77 to 1.87 Å. Those two atoms are 3.29 Å apart.", "atoms_as_element_x_y_z_spin": ["Ge 0.00 0.00 1.65 0.56", "Si 0.00 0.00 -1.65 0.00", "O 0.78 -1.28 -0.69 0.04", "O 0.72 1.31 -0.69 0.04", "O -1.49 -0.03 -0.69 0.04", "O 1.57 0.10 -2.66 0.00", "O -0.87 1.31 -2.66 0.00", "O -0.70 -1.41 -2.66 0.00", "O 2.04 -0.11 1.69 0.02", "O -1.12 -1.71 1.69 0.02", "O -0.92 1.82 1.69 0.02"]}, "spin_on_all_atoms_by_element": {"HSE06": {"Al": 0.08, "Ge": 0.56, "O": 0.36, "Si": 0.0}, "DD-PBE0": {"Al": 0.08, "Ge": 0.56, "O": 0.36, "Si": 0.0}, "r²SCAN": {"Al": 0.08, "Ge": 0.56, "O": 0.36, "Si": 0.0}, "PBEsol": {"Al": 0.09, "Ge": 0.52, "O": 0.39, "Si": 0.0}}, "isotopes": {"⁷³Ge": {"I": "9/2", "γ/2π_MHz/T": -1.49, "Q_barn": -0.19, "natural_abundance_percent": 7.73, "tests_on_radicals": {"with s-like spin": {"all_electron_a_in_HSE06_MHz": -209, "VASP's_error_percent": {"HSE06": -3, "r²SCAN": -4, "PBEsol": 0}}, "with pure p spin": {"all_electron_a_in_HSE06_MHz": -60.2, "VASP's_error_percent": {"HSE06": -12, "r²SCAN": -18, "PBEsol": 1}}, "VASP's_error_in_b_in_HSE06_percent": -1}}, "²⁹Si": {"I": "1/2", "γ/2π_MHz/T": -8.465, "natural_abundance_percent": 4.6832, "tests_on_radicals": {"with s-like spin": {"all_electron_a_in_HSE06_MHz": -416, "VASP's_error_percent": {"HSE06": 1, "r²SCAN": -5, "PBEsol": 2}}, "with pure p spin": {"all_electron_a_in_HSE06_MHz": -145, "VASP's_error_percent": {"HSE06": 3, "r²SCAN": -15, "PBEsol": 8}}, "VASP's_error_in_b_in_HSE06_percent": -1}}, "¹⁷O": {"I": "5/2", "γ/2π_MHz/T": -5.774, "Q_barn": -0.0256, "natural_abundance_percent": 0.038, "tests_on_radicals": {"with s-like spin": {"all_electron_a_in_HSE06_MHz": -275, "VASP's_error_percent": {"HSE06": 3, "r²SCAN": 15, "PBEsol": 6}}, "with pure p spin": {"all_electron_a_in_HSE06_MHz": -58.8, "VASP's_error_percent": {"HSE06": 5, "r²SCAN": 69, "PBEsol": 19}}, "VASP's_error_in_b_in_HSE06_percent": 2}}, "²⁷Al": {"I": "5/2", "γ/2π_MHz/T": 11.103, "Q_barn": 0.1466, "natural_abundance_percent": 100.0, "tests_on_radicals": {"with s-like spin": {"all_electron_a_in_HSE06_MHz": 640, "VASP's_error_percent": {"HSE06": -1, "r²SCAN": -5, "PBEsol": 0}}, "with pure p spin": {"all_electron_a_in_HSE06_MHz": -118, "VASP's_error_percent": {"HSE06": 4, "r²SCAN": 11, "PBEsol": -4}}, "VASP's_error_in_b_in_HSE06_percent": 0}}}, "about_the_shells": "No symmetry was imposed on the runs. The approximate point group has those of the crystal's operations that keep the nearby atoms within 0.07 Å (0.2 Å in a flexible network, if its bonds match), and the main spins and their couplings within 15%, in HSE06 or on a mesh if one was run. Spins and tensors are averaged over it, since the supercell and its k-point often have less symmetry than the defect. Where they split like nuclei by more than that, the group found is too low. A shell is the nuclei of one element that lie about as far from the defect's middle and whose principal values match within about 5% of the largest, by symmetry or by chance. Its values are their mean, and its place, neighbours and axis are those of one of them. Only the defect's own atoms, those with the most spin and the most strongly coupled are given, and none that lies nearly as close to the defect's image in the next cell. The values are for one frozen structure, whose spin can be gathered on fewer atoms than ESR finds. A real centre that hops or tunnels between like distortions shows their average, and one on another of the host's sites may differ.", "approximate_point_group": "C3", "shells": [{"nucleus": "⁷³Ge", "count": 1, "role": "the defect's own and the one with the most spin in HSE06", "place_Å": "0.00 0.00 1.65", "neighbours": "3 O at 2.04 Å", "spin_on_each_atom": {"HSE06": 0.558, "DD-PBE0": 0.562, "r²SCAN": 0.558, "PBEsol": 0.523}, "spin_in_its_sphere_in_HSE06": {"s": 0.004, "p": 0.398, "d": 0.004}, "isotropic_a_MHz": {"HSE06": 40.5, "DD-PBE0": 48.4, "r²SCAN": 49.3, "PBEsol": 3.14}, "axial_b_MHz": {"HSE06": -44.4, "DD-PBE0": -45.0, "r²SCAN": -45.3, "PBEsol": -41.8}, "principal_values_in_HSE06_MHz": [84.9, 84.9, -48.4], "axis_of_b_in_HSE06": "0.00 0.00 1.00", "quadrupole_coupling_eQVzz/h_MHz": {"HSE06": 155, "DD-PBE0": 159, "r²SCAN": 154, "PBEsol": 137}, "η_in_HSE06": 0.0}, {"nucleus": "²⁹Si", "count": 1, "role": "the defect's own", "place_Å": "0.00 0.00 -1.65", "from_the_nearest_atom_with_the_most_spin_Å": 3.29, "neighbours": "6 O at 1.77 to 1.87 Å", "spin_on_each_atom": {"HSE06": -0.001, "DD-PBE0": -0.001, "r²SCAN": -0.001, "PBEsol": 0.0}, "spin_in_its_sphere_in_HSE06": {"p": -0.001}, "isotropic_a_MHz": {"HSE06": 1.76, "DD-PBE0": 1.71, "r²SCAN": 1.71, "PBEsol": 2.02}, "axial_b_MHz": {"HSE06": -0.49, "DD-PBE0": -0.49, "r²SCAN": -0.49, "PBEsol": -0.48}, "principal_values_in_HSE06_MHz": [2.24, 2.24, 0.79], "axis_of_b_in_HSE06": "0.00 0.00 1.00"}, {"nucleus": "¹⁷O", "count": 3, "place_Å": "0.96 1.46 3.85", "from_the_nearest_atom_with_the_most_spin_Å": 2.81, "neighbours": "4 Al at 1.87 to 1.99 Å", "spin_on_each_atom": {"HSE06": 0.052, "DD-PBE0": 0.052, "r²SCAN": 0.053, "PBEsol": 0.054}, "spin_in_its_sphere_in_HSE06": {"s": 0.006, "p": 0.025}, "isotropic_a_MHz": {"HSE06": -55.1, "DD-PBE0": -54.5, "r²SCAN": -58.0, "PBEsol": -60.6}, "core's_part_of_a_in_HSE06_MHz": 3.71, "axial_b_MHz": {"HSE06": -5.77, "DD-PBE0": -5.81, "r²SCAN": -6.05, "PBEsol": -5.62}, "principal_values_in_HSE06_MHz": [-66.6, -49.3, -49.3], "axis_of_b_in_HSE06": "0.43 0.73 0.52", "quadrupole_coupling_eQVzz/h_MHz": {"HSE06": 2.45, "DD-PBE0": 2.47, "r²SCAN": 2.37, "PBEsol": 2.25}, "η_in_HSE06": 0.4}, {"nucleus": "²⁷Al", "count": 1, "place_Å": "0.00 0.00 4.51", "from_the_nearest_atom_with_the_most_spin_Å": 2.87, "neighbours": "6 O at 1.87 to 2.07 Å", "spin_on_each_atom": {"HSE06": 0.064, "DD-PBE0": 0.064, "r²SCAN": 0.065, "PBEsol": 0.066}, "spin_in_its_sphere_in_HSE06": {"s": 0.004, "p": 0.009, "d": 0.007}, "isotropic_a_MHz": {"HSE06": 40.0, "DD-PBE0": 35.5, "r²SCAN": 42.2, "PBEsol": 64.5}, "axial_b_MHz": {"HSE06": 5.59, "DD-PBE0": 5.55, "r²SCAN": 5.64, "PBEsol": 5.62}, "principal_values_in_HSE06_MHz": [51.2, 34.4, 34.4], "axis_of_b_in_HSE06": "0.00 0.00 1.00", "quadrupole_coupling_eQVzz/h_MHz": {"HSE06": 3.76, "DD-PBE0": 3.85, "r²SCAN": 3.5, "PBEsol": 3.46}, "η_in_HSE06": 0.0}, {"nucleus": "¹⁷O", "count": 3, "place_Å": "-1.49 -0.03 -0.69", "from_the_nearest_atom_with_the_most_spin_Å": 2.77, "neighbours": "1 Si at 1.77 Å and 2 Al at 1.81 to 1.84 Å", "spin_on_each_atom": {"HSE06": 0.04, "DD-PBE0": 0.04, "r²SCAN": 0.04, "PBEsol": 0.04}, "spin_in_its_sphere_in_HSE06": {"s": 0.003, "p": 0.017}, "isotropic_a_MHz": {"HSE06": -27.9, "DD-PBE0": -28.4, "r²SCAN": -29.8, "PBEsol": -25.9}, "core's_part_of_a_in_HSE06_MHz": 2.72, "axial_b_MHz": {"HSE06": -4.04, "DD-PBE0": -4.09, "r²SCAN": -4.37, "PBEsol": -3.97}, "principal_values_in_HSE06_MHz": [-36.0, -23.9, -23.9], "axis_of_b_in_HSE06": "0.52 0.09 0.85", "quadrupole_coupling_eQVzz/h_MHz": {"HSE06": 4.77, "DD-PBE0": 4.8, "r²SCAN": 4.64, "PBEsol": 4.45}, "η_in_HSE06": 0.68}, {"nucleus": "¹⁷O", "count": 3, "place_Å": "-0.92 1.82 1.69", "from_the_nearest_atom_with_the_most_spin_Å": 2.04, "neighbours": "3 Al at 1.80 to 1.87 Å and 1 Ge at 2.04 Å", "spin_on_each_atom": {"HSE06": 0.024, "DD-PBE0": 0.024, "r²SCAN": 0.024, "PBEsol": 0.026}, "spin_in_its_sphere_in_HSE06": {"s": -0.001, "p": 0.008}, "isotropic_a_MHz": {"HSE06": 7.47, "DD-PBE0": 7.88, "r²SCAN": 5.63, "PBEsol": 5.15}, "core's_part_of_a_in_HSE06_MHz": 1.66, "axial_b_MHz": {"HSE06": -3.74, "DD-PBE0": -3.77, "r²SCAN": -3.74, "PBEsol": -3.6}, "principal_values_in_HSE06_MHz": [12.3, 10.2, -0.01], "axis_of_b_in_HSE06": "-0.05 0.15 0.99", "quadrupole_coupling_eQVzz/h_MHz": {"HSE06": -2.38, "DD-PBE0": -2.42, "r²SCAN": -2.23, "PBEsol": -2.15}, "η_in_HSE06": 0.83}, {"nucleus": "²⁷Al", "count": 3, "place_Å": "2.38 1.37 5.17", "from_the_nearest_atom_with_the_most_spin_Å": 4.47, "neighbours": "6 O at 1.84 to 2.01 Å", "spin_on_each_atom": {"HSE06": 0.002, "DD-PBE0": 0.002, "r²SCAN": 0.002, "PBEsol": 0.003}, "spin_in_its_sphere_in_HSE06": {"s": 0.001, "p": 0.001}, "isotropic_a_MHz": {"HSE06": 5.32, "DD-PBE0": 4.74, "r²SCAN": 5.9, "PBEsol": 8.82}, "axial_b_MHz": {"HSE06": 0.57, "DD-PBE0": 0.55, "r²SCAN": 0.59, "PBEsol": 0.64}, "principal_values_in_HSE06_MHz": [6.46, 4.87, 4.63], "axis_of_b_in_HSE06": "0.76 -0.17 0.63", "quadrupole_coupling_eQVzz/h_MHz": {"HSE06": 2.51, "DD-PBE0": 2.54, "r²SCAN": 2.38, "PBEsol": 2.39}, "η_in_HSE06": 0.29}, {"nucleus": "²⁷Al", "count": 3, "place_Å": "-2.39 1.38 -1.38", "from_the_nearest_atom_with_the_most_spin_Å": 4.09, "neighbours": "6 O at 1.81 to 1.99 Å", "spin_on_each_atom": {"HSE06": 0.001, "DD-PBE0": 0.001, "r²SCAN": 0.001, "PBEsol": 0.001}, "isotropic_a_MHz": {"HSE06": 1.94, "DD-PBE0": 1.79, "r²SCAN": 1.89, "PBEsol": 2.18}, "axial_b_MHz": {"HSE06": 0.31, "DD-PBE0": 0.31, "r²SCAN": 0.31, "PBEsol": 0.32}, "principal_values_in_HSE06_MHz": [2.57, 1.82, 1.45], "axis_of_b_in_HSE06": "-0.53 0.76 -0.38", "quadrupole_coupling_eQVzz/h_MHz": {"HSE06": -4.77, "DD-PBE0": -4.81, "r²SCAN": -4.59, "PBEsol": -4.6}, "η_in_HSE06": 0.56}], "agreement_between_methods": {"about": "Each is against HSE06. The overlap is 1 − Σ|s − s′|/Σ(|s| + |s′|) over all atoms, and is 1 where their spins are the same. The counts and the mean are over the shells above that have a principal value of 5 MHz or more in HSE06, and the mean is of the changes' sizes, in the principal value whose axis lies nearest to that of HSE06's largest.", "DD-PBE0": {"overlap_of_the_atoms'_spins": 0.99, "shells_with_the_same_sign_of_a": "6 of 6", "same_strongest_shell": true, "mean_change_in_the_largest_principal_value_percent": 6}, "r²SCAN": {"overlap_of_the_atoms'_spins": 0.99, "shells_with_the_same_sign_of_a": "6 of 6", "same_strongest_shell": true, "mean_change_in_the_largest_principal_value_percent": 9}, "PBEsol": {"overlap_of_the_atoms'_spins": 0.97, "shells_with_the_same_sign_of_a": "6 of 6", "same_strongest_shell": true, "mean_change_in_the_largest_principal_value_percent": 31}}, "host_crystal": {"space_group": "R-3c", "primitive_cell_Å": ["-4.7596 0.0000 0.0000", "2.3798 -4.1219 0.0000", "-2.3798 1.3740 4.3321"], "supercell_matrix": [[-2, -3, -1], [0, 2, -1], [3, 0, -1]], "nearest_image_Å": 12.7}, "run_times": ["a rough start in PBEsol or PBEsol+U, an HSE06 relaxation, and the couplings in HSE06 and then in the three other methods, in VASP (190 atoms): 3,258 s on 16 vCPUs (AMD EPYC)."]}